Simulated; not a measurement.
{"formula": "Na2HTeSO5F3", "space_group": "P2_1/c", "property": "relaxed structure and formation energy", "method": {"name": "r²SCAN", "program": "dft", "known_error": "On oxides and halides in our tests, it missed measured formation enthalpies by 0.07 eV per atom and volumes by 1% on average. Its competing phases and elements may have used any of our builds. Put on one zero, their energies agreed within 0.13 meV per atom in nine of ten, but about one magnetic run in fifty ended in another state."}, "notes": ["The values with spin–orbit coupling rest on a further run, with no atom moved. All the others leave it out.", "The hull is built from a list of measured and predicted phases of these elements, in the same method. Most of those were relaxed by a learned potential and then loosely by DFT, which in a few left the potential's cell as it was.", "A label such as Na1 counts that element's sites, in the structure's order.", "Our list of phases has no other structure of this formula, so none was compared.", "The gap in r²SCAN is typically 20 to 30% too narrow, by our tests."], "values": {"formation_energy_eV_per_atom": -1.905, "energy_above_hull_meV_per_atom": 4, "cohesive_energy_eV_per_atom": 3.95, "band_gap_eV": 4.53, "gap_is_direct": true, "least_direct_gap_eV": 4.53, "density_g_per_cm3": 3.49, "volume_Å3_per_atom": 12.59, "magnetic_order": "none", "formation_energy_with_spin_orbit_eV_per_atom": -1.9, "band_gap_with_spin_orbit_eV": 4.45, "least_direct_gap_with_spin_orbit_eV": 4.45, "dimensions_of_bonding": 3, "is_polar": false, "nearest_neighbours_Å": {"H–O": 0.99, "S–O": 1.47, "Te–O": 1.91, "Te–F": 1.95, "Na–O": 2.3, "Na–F": 2.32}, "neighbours": {"Na1": "2 F at 2.33 and 2.46 Å and 4 O at 2.34 to 2.53 Å [1 more O at 3.20 Å]", "Na2": "3 O (1 at 2.30, 1 at 2.32 and 1 at 2.39 Å) and 3 F (1 at 2.32, 1 at 2.35 and 1 at 2.67 Å)", "H": "1 O at 0.99 Å, facing 1 O at 1.71 Å (O–H···O 163°)", "Te": "2 O at 1.91 and 2.28 Å and 3 F (1 at 1.95, 1 at 1.97 and 1 at 2.04 Å)", "S": "4 O (3 at 1.47 and 1 at 1.54 Å)", "O1, O2 and O3": "1 S at 1.47 Å and 2 Na at 2.30 to 2.53 Å", "O4": "1 S at 1.54 Å and 1 Te at 2.28 Å (S–O–Te 127°)", "O5": "1 H at 0.99 Å, 1 Te at 1.91 Å and 1 Na at 2.39 Å", "F1": "1 Te at 1.97 Å and 2 Na at 2.33 and 2.67 Å", "F2": "1 Te at 2.04 Å and 2 Na at 2.35 and 2.46 Å", "F3": "1 Te at 1.95 Å and 1 Na at 2.32 Å"}, "shortest_distances_of_other_pairs_Å": {"Na–Na": 3.51}, "lowest_mixture_of_other_formulas": [{"formula": "Na3(HSO4)(SO4)", "space_group": "P2_1/c", "share_of_atoms": 0.538, "formation_energy_eV_per_atom": -1.796, "structure_is_from": "the Materials Project"}, {"formula": "NaTeF5", "space_group": "Pnma", "share_of_atoms": 0.269, "formation_energy_eV_per_atom": -2.519, "structure_is_from": "the Materials Project"}, {"formula": "Te2O3F2", "space_group": "P-1", "share_of_atoms": 0.135, "formation_energy_eV_per_atom": -1.51, "structure_is_from": "the Materials Project"}, {"formula": "H2O", "space_group": "Cmc2_1", "share_of_atoms": 0.058, "formation_energy_eV_per_atom": -1.045, "structure_is_from": "the Materials Project"}], "energy_above_that_mixture_meV_per_atom": 4}, "structure": {"cell": {"a": 8.102, "b": 7.584, "c": 10.657, "beta": 88.85}, "sites": [["Na", "4e", 0.0722, -0.018, 0.2468], ["Na", "4e", 0.268, 0.7036, 0.0275], ["H", "4e", 0.4398, 0.13, 0.0764], ["Te", "4e", 0.3994, 0.0583, 0.786], ["S", "4e", 0.1339, 0.2387, 0.4957], ["O", "4e", -0.0071, 0.1906, 0.9277], ["O", "4e", 0.1046, 0.2631, 0.1322], ["O", "4e", 0.1799, 0.0642, 0.4468], ["O", "4e", 0.2801, 0.1344, 0.9742], ["O", "4e", 0.4506, 0.644, 0.3853], ["F", "4e", 0.199, 0.5826, 0.258], ["F", "4e", 0.3554, 0.6, 0.6831], ["F", "4e", 0.477, 0.5644, 0.1351]], "relaxed_in": "r²SCAN", "before_relaxation": {"source": "a calculated one from the Materials Project", "space_group": "P2_1/c", "cell": {"a": 8.376, "b": 7.572, "c": 10.909, "beta": 90.32}, "sites": [["Na", "4e", 0.0561, 0.0003, 0.2589], ["Na", "4e", 0.2468, 0.7319, 0.0283], ["H", "4e", 0.4303, 0.1469, 0.0657], ["Te", "4e", 0.4157, 0.0351, 0.7854], ["S", "4e", 0.1419, 0.2377, 0.4877], ["O", "4e", 0.0143, 0.2054, 0.9017], ["O", "4e", 0.0928, 0.2465, 0.1171], ["O", "4e", 0.1932, 0.0563, 0.4578], ["O", "4e", 0.2851, 0.1349, 0.9707], ["O", "4e", 0.4602, 0.6599, 0.3932], ["F", "4e", 0.2103, 0.5953, 0.2639], ["F", "4e", 0.3428, 0.5722, 0.6947], ["F", "4e", 0.4731, 0.6019, 0.1394]]}}, "notes_on_the_results": {"notes": ["DFT reaches this structure both by itself and after a learned potential has taken the relaxation's first steps. No distortion of lower symmetry was looked for, except any that an order of spins or orbitals brings, so the crystal may be unstable against one.", "Through its 4 O and 2 F, Na1 shares an edge with 1 Na, and corners with 4 Na (Na–O/F–Na 103 to 106°), 2 Te and 4 S. Through its 3 O and 3 F, Na2 shares edges with 1 Na and 1 Te, and corners with 2 Na (Na–O/F–Na 103 to 106°), 2 Te and 2 S. Through its 2 O and 3 F, Te shares an edge with 1 Na, and corners with 4 Na and 1 S. Through its 4 O, S shares corners with 6 Na and 1 Te.", "The formation energy is relative to bcc Na, H₂ molecules, trigonal Te, orthorhombic S₈, O₂ molecules and F₂ molecules.", "The relaxed crystal is itself among the listed phases, one from the Materials Project, and the Materials Project or the COD lists a sample in its space group.", "No moments survive from a start with parallel spins.", "The band gap is direct, at Γ. The valence bands are as high at a point near k = (0.13, 0, −0.2), to within 0.01 eV. Here k is in the reciprocal axes of the conventional cell."]}, "run_times": {"relaxation_and_ground_state": ["The learned potential PET-MAD, first guess at the structure, which DFT may not use (52 atoms): 20 s on 4 vCPUs (AMD EPYC).", "r²SCAN single point, 3 runs (52 atoms): from 15 s (18 k-points, spin-polarised) to 24 s (75 k-points) on 16 vCPUs (AMD EPYC), summing to 57 s.", "r²SCAN single point (52 atoms, 12 k-points): 22 s on 4 vCPUs (AMD EPYC).", "r²SCAN relaxation, 2 runs (52 atoms, 11 steps): 32 s (12 k-points) and 34 s (18 k-points) on 16 vCPUs (AMD EPYC).", "r²SCAN single point with band energies, 2 runs (52 atoms, 18 k-points): 24 s (bands at 31 k-points) and 30 s (bands at 45 k-points) on 16 vCPUs (AMD EPYC).", "r²SCAN+SOC single point with band energies (52 atoms, 12 k-points, bands at 15 k-points): 40 s on 16 vCPUs (AMD EPYC).", "Together these used 61 vCPU-minutes."]}}